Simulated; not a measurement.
{"series": "dmap* + N2H4* → Hdmap* + NH2NH* (Hdmap is 1-dimethylamino-2-propanol, C5H13NO) (dmap is 1-dimethylamino-2-propoxide, C5H12NO), on the clean faces of conductors", "what_changes": "the face", "about": "These values are gathered from the members' own records, and the series may have further members that aren't given here. A pair of members is compared in the methods that have both. The methods disagree on it if two put it in opposite orders, each by more than any stated margin, and it's otherwise too close to tell if one is within that margin. Signs are counted likewise. A percentage is null where the mean size is within the margin. Agreement between methods doesn't show that they're right.", "quantities": [{"quantity": "the reaction's energy, in eV", "methods_and_checks": ["Plane-wave PAW DFT. rev-vdW-DF2 made the structures and vibrations, from starts that learned potentials proposed, and r²SCAN+rVV10, optB88-vdW and RPBE are single points on those structures. optB88-vdW is close kin to rev-vdW-DF2, so their agreement shows little, and RPBE has no dispersion, so it binds large fragments too weakly. A star marks what is adsorbed. Each fragment is alone in its cell on a clean face, where a film that grows is crowded and rough. Energies are electronic, with no zero-point energy unless they say so. Against 9 binding energies of H, O and small molecules on Ru, Rh and Ir, derived from measurements, the mean absolute error was 0.33 eV (29% of the mean size) in rev-vdW-DF2, 0.49 (43%) in r²SCAN+rVV10, 0.33 (29%) in optB88-vdW and 0.29 (25%) in RPBE. In rev-vdW-DF2, all of them were too strong. RPBE's error is mostly that of NH₃ and two alkanes, which it binds too weakly or not at all. In rev-vdW-DF2, 7 differences between them of over 0.2 eV (0.61 on average) were 25% off, and 100% had the right sign. So rev-vdW-DF2 missed our pass mark (0.2 eV and 25%, with differences under 50% off and 85% right in sign). Trends between faces are barely tested. No measured case had a halogen, a precursor or a large ligand, or was on Mo or a compound."], "members": [{"member": "Cu(111)", "rev-vdW-DF2": 0.35, "r²SCAN+rVV10": 0.45, "optB88-vdW": 0.39, "RPBE": 0.3}, {"member": "Ni(111)", "rev-vdW-DF2": 0.33, "r²SCAN+rVV10": 0.6, "optB88-vdW": 0.34, "RPBE": 0.07}], "agreement": {"margin": 0.05, "all methods but RPBE": {"on_each_member's_sign": {"agree": 2, "disagree": 0}, "on_each_pair's_order": {"agree": 0, "disagree": 0, "too_close_to_tell": 1}}, "all methods": {"on_each_member's_sign": {"agree": 2, "disagree": 0}, "on_each_pair's_order": {"agree": 0, "disagree": 1}}, "r²SCAN+rVV10 against rev-vdW-DF2": {"on_each_member's_sign": {"agree": 2, "disagree": 0}, "on_each_pair's_order": {"agree": 0, "disagree": 0, "too_close_to_tell": 1}, "mean_difference": 0.185, "mean_absolute_difference_as_percent_of_the_mean_size": 54.4, "mean_absolute_difference_in_changes_between_members_as_percent_of_their_mean_size": null}, "optB88-vdW against rev-vdW-DF2": {"on_each_member's_sign": {"agree": 2, "disagree": 0}, "on_each_pair's_order": {"agree": 0, "disagree": 0, "too_close_to_tell": 1}, "mean_difference": 0.025, "mean_absolute_difference_as_percent_of_the_mean_size": 7.4, "mean_absolute_difference_in_changes_between_members_as_percent_of_their_mean_size": null}, "RPBE against rev-vdW-DF2": {"on_each_member's_sign": {"agree": 2, "disagree": 0}, "on_each_pair's_order": {"agree": 0, "disagree": 0, "too_close_to_tell": 1}, "mean_difference": -0.155, "mean_absolute_difference_as_percent_of_the_mean_size": 45.6, "mean_absolute_difference_in_changes_between_members_as_percent_of_their_mean_size": null}}}, {"quantity": "the barrier, as the rise from the reactants to the highest of them, the top and the products, in eV", "methods_and_checks": ["Plane-wave PAW DFT. rev-vdW-DF2 made the structures and vibrations, from starts that learned potentials proposed, and r²SCAN+rVV10, optB88-vdW and RPBE are single points on those structures. optB88-vdW is close kin to rev-vdW-DF2, so their agreement shows little, and RPBE has no dispersion, so it binds large fragments too weakly. A star marks what is adsorbed. Each fragment is alone in its cell on a clean face, where a film that grows is crowded and rough. Energies are electronic, with no zero-point energy unless they say so. Against 15 barriers of small molecules on Ru, Rh, Ir and NiAl, derived from measurements (three are those of functionals that match molecular beams, one of them RPBE), the mean absolute error was 0.41 eV (46% of the mean size) in rev-vdW-DF2, 0.50 (55%) in r²SCAN+rVV10, 0.35 (39%) in optB88-vdW and 0.16 (18%) in RPBE. On average rev-vdW-DF2 put the 7 from the gas 0.56 eV (77%) too low, the 5 splittings on the surface 0.29 eV (31%) too low and the 3 recombinations 0.28 eV (22%) too high. In rev-vdW-DF2, 29 differences between them of over 0.2 eV (0.87 on average) were 58% off, and 86% had the right sign. So rev-vdW-DF2 missed our pass mark (0.2 eV and 25%, with differences under 50% off and 85% right in sign). RPBE met it. Trends between faces are barely tested. No measured case had a halogen, a precursor or a large ligand, or was on Mo or a silicide."], "members": [{"member": "Cu(111)", "rev-vdW-DF2": 0.69, "r²SCAN+rVV10": 0.84, "optB88-vdW": 0.69, "RPBE": 0.65}, {"member": "Ni(111)", "rev-vdW-DF2": 0.78, "r²SCAN+rVV10": 0.99, "optB88-vdW": 0.75, "RPBE": 0.74}], "agreement": {"margin": 0.05, "all methods but RPBE": {"on_each_member's_sign": {"agree": 2, "disagree": 0}, "on_each_pair's_order": {"agree": 1, "disagree": 0}}, "all methods": {"on_each_member's_sign": {"agree": 2, "disagree": 0}, "on_each_pair's_order": {"agree": 1, "disagree": 0}}, "r²SCAN+rVV10 against rev-vdW-DF2": {"on_each_member's_sign": {"agree": 2, "disagree": 0}, "on_each_pair's_order": {"agree": 1, "disagree": 0}, "mean_difference": 0.18, "mean_absolute_difference_as_percent_of_the_mean_size": 24.5, "mean_absolute_difference_in_changes_between_members_as_percent_of_their_mean_size": 66.7}, "optB88-vdW against rev-vdW-DF2": {"on_each_member's_sign": {"agree": 2, "disagree": 0}, "on_each_pair's_order": {"agree": 1, "disagree": 0}, "mean_difference": -0.015, "mean_absolute_difference_as_percent_of_the_mean_size": 2.0, "mean_absolute_difference_in_changes_between_members_as_percent_of_their_mean_size": 33.3}, "RPBE against rev-vdW-DF2": {"on_each_member's_sign": {"agree": 2, "disagree": 0}, "on_each_pair's_order": {"agree": 1, "disagree": 0}, "mean_difference": -0.04, "mean_absolute_difference_as_percent_of_the_mean_size": 5.4, "mean_absolute_difference_in_changes_between_members_as_percent_of_their_mean_size": 0.0}}}]}